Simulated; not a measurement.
{"formula": "AuZn3", "space_group": "Pmmn", "property": "optical response and colour of a metal", "method": {"name": "r²SCAN", "program": "dft", "known_error": "In our tests on 21 metals, its reflectance near 633 nm missed the measured one by 4 percentage points in the median, but by 19 to 28 in copper, TiN and AuAl₂, and in an earlier test by 38 in VN."}, "notes": ["The spectrum is that of independent particles, without local fields or spin–orbit coupling. The free electrons' damping isn't calculated, but taken as 0.1 eV. The transitions between bands are smeared by 0.1 eV, and their lifetimes, which would smooth peaks and dips, are left out.", "A reflectance is a flat surface's at normal incidence, and the colour is that of its mirror reflection in daylight. They and ε are means over polarisations. The film is free-standing and has that mean ε, and the sunlight is AM1.5G. The sphere is far smaller than the wavelength, and a value for a range is a mean over photon energy. The dip is the lowest clear local minimum from 390 to 750 nm, and its place is only rough.", "r²SCAN puts the filled d bands of Au too high, so any transitions from them begin too low, in a true metal by some tenths of an eV.", "The lowest plasmon is taken as the first energy at which ε₁ rises through zero with an ε₂ under 2, or under 5 if that zero is sharp. The strongest peak of energy loss can lie far higher. Over 8 eV ε₁ often grazes zero, so the plasmon can be many eV wide, and another zero could have counted. Its energy hasn't been tested against measurement."], "caution": "The crystal's structure or ground state is in some doubt; see the notes after the results.", "structure": {"origin_choice": 2, "cell": {"a": 4.417, "b": 5.578, "c": 4.805}, "sites": [["Au", "2a", 0.25, 0.25, 0.1686], ["Zn", "2b", 0.25, 0.75, 0.1637], ["Zn", "4e", 0.25, 0.0028, 0.6651]], "relaxed_in": "r²SCAN", "starting_structure": "a calculated one from the Open Quantum Materials Database"}, "values": {"unscreened_plasma_energy_of_free_electrons_eV": 8.08, "least_unscreened_plasma_energy_over_polarisations_eV": 7.58, "polarisation_of_plasmon_and_onset": "along a", "lowest_plasmon_eV": 12.29, "interband_onset_eV": null, "reflectance_percent": {"450 nm": 71, "550 nm": 65, "633 nm": 63, "650 nm": 63}, "permittivity_at_633_nm": {"ε1": -6.9, "ε2": 25}, "dip_in_reflectance": {"wavelength_nm": 740, "reflectance_percent": 61}, "interband_ε2": {"0.5 eV": 78, "0.75 eV": 38, "1 eV": 20, "1.25 eV": 14, "1.5 eV": 13, "2 eV": 24, "3 eV": 15, "5 eV": 2.9}, "plasmonic_quality_−ε1/ε2_at_633_nm": 0.27, "colour_CIELAB": {"L*": 84, "a*": 0, "b*": -5, "C*": 5}, "sunlight_absorbed_by_an_opaque_piece_percent": 25, "daylight_through_a_10_nm_film_percent": 15, "width_of_hyperbolic_range_eV": 0.0, "absorption_of_a_small_sphere_in_water_um2_per_um3": {"400 to 700 nm": 9.6, "700 to 1350 nm": 4.0}, "mean_interband_ε2_from_800_to_2500_nm": 28}, "ground_state": {"method": "r²SCAN", "program": "dft", "energy_above_hull_meV_per_atom": 12, "magnetic_order": "none"}, "notes_on_the_results": {"notes": ["The free electrons' plasma energy is 8.08 eV (8.6 along a, 8.1 along b and 7.6 along c). The plasmon is given for light polarised along a, where the crystal conducts best. With the transitions between bands, the lowest plasmon lies at 12.29 eV, where that polarisation's ε₁ rises through zero and ε₂, with the free electrons' part, is 1.5.", "Up to 8 eV, the mean ε₂ of the transitions between bands has a local peak of 27 at 2.3 eV. For light polarised along a, the ε₂ of the transitions between bands is already over 1 at 0.3 eV, the lowest energy that is looked at, so no onset is given. A clear window, in which it stays under 1 just above the plasmon, is looked for only where the plasmon lies under 5 eV.", "At 633 nm, depending on the polarisation, it reflects 67% along a, 64% along b and 57% along c, a contrast of 9 points by the unrounded values.", "The absorption of a small sphere of it in water has no strong, clear peak between 0.5 and 5 eV, but rises to 171 μm² per μm³ by 5 eV. The sphere's plasmon needs ε₁ near −3.5 and a small ε₂.", "From 2.14 eV to 2.21 eV, ε₁ is negative for one polarisation and positive for another. But to count as hyperbolic it has to be larger in size than ε₂ in both, and no such range is 0.05 eV wide. Within that stretch it comes nearest at 2.17 eV, where ε is −11 + 24i along a, −9.9 + 29i along b and 0.30 + 26i along c.", "The remaining notes are on the crystal's structure and ground state.", "The crystal lies 12 meV per atom above another structure of this formula, a measured one (COD 1510324) in space group Pm-3n."]}, "run_times": {"this_property": ["r²SCAN single point with independent-particle optics (8 atoms, 504 k-points, 252-point k-mesh for the optics, 93 bands, k·p interpolation between the k-points): 75 s on 4 vCPUs (AMD EPYC)."]}}